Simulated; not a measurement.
{"formula": "SrSnO3", "space_group": "P2_1/c", "property": "refractive index and optical absorption", "method": {"name": "r²SCAN by independent particles, moved to HSE06's gap, without excitons, local fields, phonons or spin–orbit coupling", "program": "dft", "known_error": "In our tests on 54 crystals with direct gaps over 1.2 eV, it missed the refractive index measured below the gap by 3% on average, while Abbe numbers were about a quarter too high, and absorption near the edge was often only half the measured."}, "notes": ["The remaining notes are on the crystal's structure and ground state.", "The gap in r²SCAN is typically 20 to 30% too narrow, by our tests."], "values": {"refractive_index_at_long_wavelengths": 1.89, "electronic_permittivity": 3.58, "refractive_index_at_589_nm": 1.93, "refractive_index_at_589_nm_by_polarisation": {"at 19° from c": 1.9, "along b": 1.94, "at 42° from a": 1.94}, "birefringence_at_long_wavelengths": 0.041, "birefringence_at_589_nm": 0.043, "abbe_number": 37, "onset_of_direct_absorption_at_1_per_μm_eV": 4.34, "onset_above_band_gap_eV": 0.2, "onset_of_direct_absorption_at_10_per_μm_eV": 5.13, "direct_absorption_at_589_nm_per_μm": 0, "efficiency_of_an_ideal_solar_cell_0.5_μm_thick_by_direct_absorption_percent": 0.0}, "structure": {"cell": {"a": 7.359, "b": 5.479, "c": 7.537, "beta": 113.3}, "sites": [["Sr", "4e", 0.1224, 0.2505, 0.1364], ["Sn", "4e", 0.4095, 0.7399, 0.3827], ["O", "4e", 0.1282, 0.6806, 0.7192], ["O", "4e", 0.3194, 0.0876, 0.9605], ["O", "4e", 0.4356, 0.5621, 0.1379]], "relaxed_in": "r²SCAN", "starting_structure": "a calculated one from the Alexandria database"}, "ground_state": {"method": "r²SCAN", "program": "dft", "energy_above_hull_meV_per_atom": 76, "magnetic_order": "none"}, "notes_on_the_results": {"notes": ["Every transition is moved up by 0.99 eV, which makes the least direct gap 4.28 eV, as in HSE06. The band gap in HSE06 is 4.14 eV, and without phonons nothing is absorbed between the two.", "The transition across r²SCAN's least direct gap, at Γ, is allowed: its Kane energy 2|p|²/m is 1.95 eV, as a mean over polarisations.", "Some polarisation reaches 1 per μm at 4.28 eV, and at 4.83 eV all of them do, a spread of 0.55 eV. The first polarisation lies at 23° from c and the last at 47° from a, 90° apart.", "Up to 11 eV, the mean ε₂, smoothed by 0.1 eV, has a peak of 4.2 at 10.2 eV.", "The onsets share the error of HSE06's gap. In our tests on crystals other than halides to which it gave 4 to 6 eV, HSE06 missed 14 measured band gaps by 0.4 eV on average, nearly always too narrow, and 28 edges of absorption by as much, either way.", "The remaining notes are on the crystal's structure and ground state.", "The crystal lies 76 meV per atom above another structure of this formula, a measured one (COD 9014162) in space group Pnma."]}, "run_times": {"this_property": ["HSE06 single point with band energies (20 atoms, 24 k-points, bands at 6 k-points): 20 s on 16 vCPUs (AMD EPYC).", "r²SCAN single point with independent-particle optics (20 atoms, 60 k-points, 30-point k-mesh for the optics, 164 bands, k·p interpolation between the k-points): 78 s on 4 vCPUs (AMD EPYC).", "r²SCAN single point with independent-particle optics (20 atoms, 60 k-points, 1 k-point for the optics, 52 empty bands): 24 s on 4 vCPUs (AMD EPYC).", "Together these used 12 vCPU-minutes."]}}